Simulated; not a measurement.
{"formula": "Na2ZrSnSe4", "space_group": "P2/m", "property": "Bader charges", "method": {"name": "r²SCAN+rVV10, with Bader's analysis of the density", "program": "our DFT code", "known_error": "In our tests on over 100 crystals, our DFT code's and VASP's mean charges of an element differed by 0.01 e in the median, and by about 0.3 e at most, in perchlorates, where our DFT code's match a calculation with all the electrons."}, "notes": ["Sites are numbered by element in the order of the structure's list, and are given only where an element's atoms differ by 0.05 e or more.", "A Bader charge is not an oxidation state: in a salt it's usually smaller, and in an alloy it also counts how the atoms share the space.", "Our own script averages the atoms' charges, and gives any maximum of the density on a bond between two like atoms of a non-metal or metalloid to those atoms.", "Electrons between the atoms, as in an electride, count as an atom's unless the density has a maximum there.", "The values leave out spin–orbit coupling."], "caution": "The crystal's structure or ground state is in some doubt; see the notes after the results.", "values": {"mean_charges_e": {"Na": 0.86, "Zr": 2.01, "Sn": 1.01, "Se": -1.18}, "charges_of_unlike_sites_e": {"Se1": -1.21, "Se2": -1.16}, "mean_basin_volumes_Å3": {"Na": 9.6, "Zr": 14.1, "Sn": 21.6, "Se": 35.2}}, "structure": {"cell": {"a": 7.119, "b": 4.013, "c": 7.214, "beta": 108.25}, "sites": [["Na", "1a", 0, 0, 0], ["Na", "1f", 0, 0.5, 0.5], ["Zr", "1e", 0.5, 0.5, 0], ["Sn", "1g", 0.5, 0, 0.5], ["Se", "2m", 0.2768, 0, 0.7745], ["Se", "2n", 0.2699, 0.5, 0.2327]], "relaxed_in": "r²SCAN+rVV10", "starting_structure": "a calculated one from the Alexandria database"}, "ground_state": {"method": "r²SCAN+rVV10", "program": "our DFT code", "energy_above_hull_meV_per_atom": 32, "magnetic_order": "none"}, "notes_on_the_results": {"notes": ["The remaining notes are on the crystal's structure and ground state.", "The ground state's bands, in r²SCAN+rVV10, touch or overlap only slightly, and that functional can close a real gap."]}, "run_times": {"this_property": ["Our DFT code, r²SCAN+rVV10 single point with Bader charges (8 atoms, 420 k-points): 19 s on 16 vCPUs (Intel Xeon)."]}}